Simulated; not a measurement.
{"material": "amorphous Nd₀.₇Al₀.₃O₁.₅ on 4H-SiC", "family": "amorphous insulators on GaN and silicon carbide", "design": {"channel": "4H-SiC", "host": "Nd", "guest": "Al", "share": 0.3, "nitrogen": 0}, "what": "one periodic stack of amorphous Nd₀.₇Al₀.₃O₁.₅ and 4H-SiC(0001), with two interfaces", "formula": "Al12Nd28C120H24O72Si120", "method": "Quenched from the melt with the learned potential PET-MAD, and partly relaxed in r²SCAN (our DFT code) with the channel's inner planes held. The barriers use this stack's line-up, HSE06 edges for the channel, and dielectric-dependent PBE0 edges for the vibrating glass. The channel is two mirrored halves, whose backs are capped with hydrogen and face each other across a gap.", "check_against_measurements": {"summary": "Barriers for holes were compared with 18 photoemission values from three groups, mostly of simple oxides on GaN. A change of insulator within one group's values was 0.63 eV off, against 1.03 eV for predicting no change, but among the metal oxides alone it was hardly better than predicting no change. Barriers for electrons failed the same check (1.6 eV off, no better than no change), and oxynitrides, the interface's own dipole and the other properties are unchecked.", "properties": {"barrier for holes": {"bar": "missed, with an error in a change of 0.63 eV, where 0.5 was allowed and predicting no change gives 1.03", "least_change_taken_as_resolved": "0.65 eV"}}, "failed": {"barrier for electrons": "an error in a change of 1.63 eV, against a bar of 0.50 and 1.60 for predicting no change"}}, "known_limit": "Against 12 measured cases on GaN and SiC, ten of this method's conduction edges were within about 0.8 eV, as often high as low. MgO's was about 3 eV too low, and that of an oxide of Al and Ti 1.5 eV too high. So a change in the barrier for electrons between insulators was no better than predicting none. Where our DFT code holds a lanthanide's 4f shell in the core, it uses pslibrary's PAW files with an added f projector. That projector was set by agreement with VASP, so a repeat in VASP isn't wholly independent.", "caveats": ["The learned potential treated Nd as La. DFT has Nd with its 4f shell in the core, so the edges leave out any 4f levels.", "By our own rule, a cell is partly crystallised if its cations' strongest Bragg peak is over half a perfect crystal's. Glassy ones have 0.15 to 0.4 of it, and some lie between.", "The hybrid's gaps of these glasses can miss those of real films by about 2 eV either way. Silica's is 9.9 eV against a measured 8.9 (Afanas'ev and Stesmans, 2000), and MgO's barriers on GaN are 2.3 eV for holes and 0.1 for electrons, against a measured 1.2 and 2.8 (Supardan and colleagues, 2019)."], "quench_ps": 13.8, "partly_crystallised": false, "strongest_bragg_peak_of_the_cations": 0.225, "barriers_ev": {"electrons": 0.185, "holes": 2.396}, "r2scan_gap_at_one_k_point_ev": 2.144, "largest_force_left_ev_angstrom": 0.111, "structure_from_learned_potential": {"lattice_angstrom": [[9.228, 5.328, 0.0], [-9.228, 5.328, 0.0], [0.0, 0.0, 47.235]], "sites_fractional": [["Si", 0.0006, 0.5035, 0.5814], ["Si", 0.1684, 0.8358, 0.5807], ["Si", 0.0019, 0.9999, 0.5791], ["Si", 0.1697, 0.3324, 0.5789], ["Si", 0.335, 0.6691, 0.581], ["Si", 0.3347, 0.1695, 0.579], ["Si", 0.5022, 0.5047, 0.5793], ["Si", 0.6622, 0.8311, 0.5793], ["Si", 0.5042, 0.0045, 0.5812], ["Si", 0.6697, 0.3353, 0.5808], ["Si", 0.8307, 0.6691, 0.5799], ["Si", 0.8326, 0.1676, 0.5804], ["C", 0.168, 0.6684, 0.5677], ["C", 0.3363, 0.0022, 0.5675], ["C", 0.1672, 0.166, 0.5655], ["C", 0.3341, 0.5021, 0.5667], ["C", 0.4989, 0.8363, 0.567], ["C", 0.5032, 0.3368, 0.5674], ["C", 0.6662, 0.6686, 0.5657], ["C", 0.8328, 0.9997, 0.5676], ["C", 0.668, 0.169, 0.5667], ["C", 0.8339, 0.502, 0.5674], ["C", 0.001, 0.8335, 0.5668], ["C", 0.0011, 0.335, 0.5679], ["Si", 0.1669, 0.6669, 0.5273], ["Si", 0.3339, 0.0, 0.5271], ["Si", 0.1666, 0.1663, 0.5262], ["Si", 0.3334, 0.5007, 0.5268], ["Si", 0.4994, 0.8339, 0.527], ["Si", 0.5009, 0.3341, 0.527], ["Si", 0.6665, 0.6669, 0.5263], ["Si", 0.833, 0.9999, 0.527], ["Si", 0.6667, 0.167, 0.5269], ["Si", 0.8334, 0.5001, 0.5272], ["Si", 0.0003, 0.8332, 0.5268], ["Si", 0.9999, 0.3338, 0.5272], ["C", 0.1667, 0.5, 0.5136], ["C", 0.3333, 0.8333, 0.5136], ["C", 0.1667, 1.0, 0.5136], ["C", 0.3333, 0.3333, 0.5136], ["C", 0.5, 0.6667, 0.5136], ["C", 0.5, 0.1667, 0.5136], ["C", 0.6667, 0.5, 0.5136], ["C", 0.8333, 0.8333, 0.5136], ["C", 0.6667, 1.0, 0.5136], ["C", 0.8333, 0.3333, 0.5136], ["C", 0.0, 0.6667, 0.5136], ["C", 0.0, 0.1667, 0.5136], ["Si", 0.1667, 0.5, 0.4736], ["Si", 0.3333, 0.8333, 0.4736], ["Si", 0.1667, 1.0, 0.4736], ["Si", 0.3333, 0.3333, 0.4736], ["Si", 0.5, 0.6667, 0.4736], ["Si", 0.5, 0.1667, 0.4736], ["Si", 0.6667, 0.5, 0.4736], ["Si", 0.8333, 0.8333, 0.4736], ["Si", 0.6667, 1.0, 0.4736], ["Si", 0.8333, 0.3333, 0.4736], ["Si", 0.0, 0.6667, 0.4736], ["Si", 0.0, 0.1667, 0.4736], ["C", 0.1667, 0.6667, 0.4602], ["C", 0.3333, 0.0, 0.4602], ["C", 0.1667, 0.1667, 0.4602], ["C", 0.3333, 0.5, 0.4602], ["C", 0.5, 0.8333, 0.4602], ["C", 0.5, 0.3333, 0.4602], ["C", 0.6667, 0.6667, 0.4602], ["C", 0.8333, 0.0, 0.4602], ["C", 0.6667, 0.1667, 0.4602], ["C", 0.8333, 0.5, 0.4602], ["C", 0.0, 0.8333, 0.4602], ["C", 0.0, 0.3333, 0.4602], ["Si", 0.1667, 0.6667, 0.4202], ["Si", 0.3333, 0.0, 0.4202], ["Si", 0.1667, 0.1667, 0.4202], ["Si", 0.3333, 0.5, 0.4202], ["Si", 0.5, 0.8333, 0.4202], ["Si", 0.5, 0.3333, 0.4202], ["Si", 0.6667, 0.6667, 0.4202], ["Si", 0.8333, 0.0, 0.4202], ["Si", 0.6667, 0.1667, 0.4202], ["Si", 0.8333, 0.5, 0.4202], ["Si", 0.0, 0.8333, 0.4202], ["Si", 0.0, 0.3333, 0.4202], ["C", 1.0, 0.5, 0.407], ["C", 0.1667, 0.8333, 0.407], ["C", 0.0, 0.0, 0.407], ["C", 0.1667, 0.3333, 0.407], ["C", 0.3333, 0.6667, 0.407], ["C", 0.3333, 0.1667, 0.407], ["C", 0.5, 0.5, 0.407], ["C", 0.6667, 0.8333, 0.407], ["C", 0.5, 1.0, 0.407], ["C", 0.6667, 0.3333, 0.407], ["C", 0.8333, 0.6667, 0.407], ["C", 0.8333, 0.1667, 0.407], ["Si", 1.0, 0.5, 0.3669], ["Si", 0.1667, 0.8333, 0.3669], ["Si", 0.0, 0.0, 0.3669], ["Si", 0.1667, 0.3333, 0.3669], ["Si", 0.3333, 0.6667, 0.3669], ["Si", 0.3333, 0.1667, 0.3669], ["Si", 0.5, 0.5, 0.3669], ["Si", 0.6667, 0.8333, 0.3669], ["Si", 0.5, 1.0, 0.3669], ["Si", 0.6667, 0.3333, 0.3669], ["Si", 0.8333, 0.6667, 0.3669], ["Si", 0.8333, 0.1667, 0.3669], ["C", 0.1667, 0.6667, 0.3536], ["C", 0.3333, 0.0, 0.3536], ["C", 0.1667, 0.1667, 0.3536], ["C", 0.3333, 0.5, 0.3536], ["C", 0.5, 0.8333, 0.3536], ["C", 0.5, 0.3333, 0.3536], ["C", 0.6667, 0.6667, 0.3536], ["C", 0.8333, 0.0, 0.3536], ["C", 0.6667, 0.1667, 0.3536], ["C", 0.8333, 0.5, 0.3536], ["C", 0.0, 0.8333, 0.3536], ["C", 0.0, 0.3333, 0.3536], ["H", 0.1667, 0.6667, 0.3309], ["H", 0.3333, 0.0, 0.3309], ["H", 0.1667, 0.1667, 0.3309], ["H", 0.3333, 0.5, 0.3309], ["H", 0.5, 0.8333, 0.3309], ["H", 0.5, 0.3333, 0.3309], ["H", 0.6667, 0.6667, 0.3309], ["H", 0.8333, 0.0, 0.3309], ["H", 0.6667, 0.1667, 0.3309], ["H", 0.8333, 0.5, 0.3309], ["H", 0.0, 0.8333, 0.3309], ["H", 0.0, 0.3333, 0.3309], ["Si", 0.0025, 0.5045, 0.9987], ["Si", 0.169, 0.8375, 0.9976], ["Si", 0.9968, 0.0037, 0.9996], ["Si", 0.1665, 0.3382, 0.0009], ["Si", 0.3361, 0.6699, 0.9993], ["Si", 0.3313, 0.1694, 0.0019], ["Si", 0.4949, 0.4973, 0.0021], ["Si", 0.666, 0.8325, 0.0017], ["Si", 0.5037, 0.0001, 0.0002], ["Si", 0.6623, 0.3307, 0.9992], ["Si", 0.832, 0.6657, 0.9993], ["Si", 0.8347, 0.1683, 0.9984], ["C", 0.1686, 0.671, 0.0122], ["C", 0.3347, 0.0018, 0.0124], ["C", 0.1638, 0.1684, 0.0138], ["C", 0.3324, 0.5025, 0.0141], ["C", 0.5007, 0.8338, 0.0139], ["C", 0.4993, 0.3337, 0.0142], ["C", 0.6657, 0.6644, 0.0136], ["C", 0.8313, 0.0015, 0.0133], ["C", 0.6687, 0.1682, 0.0128], ["C", 0.8322, 0.4997, 0.012], ["C", 0.9996, 0.8347, 0.0115], ["C", 0.9989, 0.3357, 0.0126], ["Si", 0.1669, 0.6676, 0.0527], ["Si", 0.3333, 0.9997, 0.053], ["Si", 0.1658, 0.1668, 0.0536], ["Si", 0.3329, 0.5006, 0.0538], ["Si", 0.4999, 0.8334, 0.0536], ["Si", 0.5002, 0.3334, 0.0539], ["Si", 0.6668, 0.6662, 0.0537], ["Si", 0.833, 0.0007, 0.0533], ["Si", 0.6675, 0.1671, 0.053], ["Si", 0.8332, 0.4999, 0.0527], ["Si", 0.0001, 0.8333, 0.0526], ["Si", 0.9994, 0.3337, 0.053], ["C", 0.1667, 0.5, 0.0665], ["C", 0.3333, 0.8333, 0.0665], ["C", 0.1667, 1.0, 0.0665], ["C", 0.3333, 0.3333, 0.0665], ["C", 0.5, 0.6667, 0.0665], ["C", 0.5, 0.1667, 0.0665], ["C", 0.6667, 0.5, 0.0665], ["C", 0.8333, 0.8333, 0.0665], ["C", 0.6667, 1.0, 0.0665], ["C", 0.8333, 0.3333, 0.0665], ["C", 0.0, 0.6667, 0.0665], ["C", 0.0, 0.1667, 0.0665], ["Si", 0.1667, 0.5, 0.1066], ["Si", 0.3333, 0.8333, 0.1066], ["Si", 0.1667, 1.0, 0.1066], ["Si", 0.3333, 0.3333, 0.1066], ["Si", 0.5, 0.6667, 0.1066], ["Si", 0.5, 0.1667, 0.1066], ["Si", 0.6667, 0.5, 0.1066], ["Si", 0.8333, 0.8333, 0.1066], ["Si", 0.6667, 1.0, 0.1066], ["Si", 0.8333, 0.3333, 0.1066], ["Si", 0.0, 0.6667, 0.1066], ["Si", 0.0, 0.1667, 0.1066], ["C", 0.1667, 0.6667, 0.12], ["C", 0.3333, 0.0, 0.12], ["C", 0.1667, 0.1667, 0.12], ["C", 0.3333, 0.5, 0.12], ["C", 0.5, 0.8333, 0.12], ["C", 0.5, 0.3333, 0.12], ["C", 0.6667, 0.6667, 0.12], ["C", 0.8333, 0.0, 0.12], ["C", 0.6667, 0.1667, 0.12], ["C", 0.8333, 0.5, 0.12], ["C", 0.0, 0.8333, 0.12], ["C", 0.0, 0.3333, 0.12], ["Si", 0.1667, 0.6667, 0.1599], ["Si", 0.3333, 0.0, 0.1599], ["Si", 0.1667, 0.1667, 0.1599], ["Si", 0.3333, 0.5, 0.1599], ["Si", 0.5, 0.8333, 0.1599], ["Si", 0.5, 0.3333, 0.1599], ["Si", 0.6667, 0.6667, 0.1599], ["Si", 0.8333, 0.0, 0.1599], ["Si", 0.6667, 0.1667, 0.1599], ["Si", 0.8333, 0.5, 0.1599], ["Si", 0.0, 0.8333, 0.1599], ["Si", 0.0, 0.3333, 0.1599], ["C", 1.0, 0.5, 0.1731], ["C", 0.1667, 0.8333, 0.1731], ["C", 0.0, 0.0, 0.1731], ["C", 0.1667, 0.3333, 0.1731], ["C", 0.3333, 0.6667, 0.1731], ["C", 0.3333, 0.1667, 0.1731], ["C", 0.5, 0.5, 0.1731], ["C", 0.6667, 0.8333, 0.1731], ["C", 0.5, 1.0, 0.1731], ["C", 0.6667, 0.3333, 0.1731], ["C", 0.8333, 0.6667, 0.1731], ["C", 0.8333, 0.1667, 0.1731], ["Si", 1.0, 0.5, 0.2132], ["Si", 0.1667, 0.8333, 0.2132], ["Si", 0.0, 0.0, 0.2132], ["Si", 0.1667, 0.3333, 0.2132], ["Si", 0.3333, 0.6667, 0.2132], ["Si", 0.3333, 0.1667, 0.2132], ["Si", 0.5, 0.5, 0.2132], ["Si", 0.6667, 0.8333, 0.2132], ["Si", 0.5, 1.0, 0.2132], ["Si", 0.6667, 0.3333, 0.2132], ["Si", 0.8333, 0.6667, 0.2132], ["Si", 0.8333, 0.1667, 0.2132], ["C", 0.1667, 0.6667, 0.2266], ["C", 0.3333, 0.0, 0.2266], ["C", 0.1667, 0.1667, 0.2266], ["C", 0.3333, 0.5, 0.2266], ["C", 0.5, 0.8333, 0.2266], ["C", 0.5, 0.3333, 0.2266], ["C", 0.6667, 0.6667, 0.2266], ["C", 0.8333, 0.0, 0.2266], ["C", 0.6667, 0.1667, 0.2266], ["C", 0.8333, 0.5, 0.2266], ["C", 0.0, 0.8333, 0.2266], ["C", 0.0, 0.3333, 0.2266], ["H", 0.1667, 0.6667, 0.2492], ["H", 0.3333, 0.0, 0.2492], ["H", 0.1667, 0.1667, 0.2492], ["H", 0.3333, 0.5, 0.2492], ["H", 0.5, 0.8333, 0.2492], ["H", 0.5, 0.3333, 0.2492], ["H", 0.6667, 0.6667, 0.2492], ["H", 0.8333, 0.0, 0.2492], ["H", 0.6667, 0.1667, 0.2492], ["H", 0.8333, 0.5, 0.2492], ["H", 0.0, 0.8333, 0.2492], ["H", 0.0, 0.3333, 0.2492], ["O", 0.5874, 0.0227, 0.7737], ["O", 0.1084, 0.3082, 0.8526], ["O", 0.8165, 0.1622, 0.6151], ["Nd", 0.8242, 0.4025, 0.9301], ["O", 0.2147, 0.1795, 0.7154], ["O", 0.2494, 0.5888, 0.7428], ["O", 0.3325, 0.1879, 0.9673], ["Nd", 0.9722, 0.688, 0.6475], ["O", 0.5751, 0.1032, 0.8436], ["O", 0.2344, 0.0124, 0.8981], ["O", 0.3205, 0.5216, 0.8971], ["O", 0.181, 0.6781, 0.6727], ["Nd", 0.759, 0.9703, 0.7487], ["O", 0.2504, 0.3948, 0.7968], ["O", 0.1738, 0.8508, 0.9626], ["O", 0.128, 0.8519, 0.7861], ["O", 0.1725, 0.8407, 0.6153], ["O", 0.3479, 0.6683, 0.6157], ["O", 0.5082, 0.5196, 0.6141], ["Nd", 0.3224, 0.8145, 0.7681], ["O", 0.9885, 0.0144, 0.9653], ["Nd", 0.7399, 0.7692, 0.8593], ["Nd", 0.0314, 0.8865, 0.9301], ["O", 0.0017, 0.5106, 0.616], ["O", 0.7437, 0.1749, 0.722], ["Nd", 0.4946, 0.57, 0.7816], ["Al", 0.5935, 0.1238, 0.6968], ["O", 0.3894, 0.8675, 0.9094], ["O", 0.7016, 0.7421, 0.8083], ["Al", 0.9709, 0.6057, 0.8695], ["Al", 0.41, 0.2865, 0.7189], ["O", 0.0386, 0.3732, 0.7021], ["Nd", 0.2999, 0.567, 0.846], ["O", 0.8564, 0.4865, 0.7577], ["Al", 0.6469, 0.6501, 0.9529], ["O", 0.5529, 0.1804, 0.6631], ["Nd", 0.4947, 0.3593, 0.6502], ["O", 0.4152, 0.3617, 0.7521], ["Al", 0.163, 0.1577, 0.6315], ["O", 0.4971, 0.1833, 0.7206], ["O", 0.347, 0.674, 0.9651], ["Nd", 0.0229, 0.5775, 0.7188], ["Nd", 0.0943, 0.9517, 0.7454], ["O", 0.6463, 0.3184, 0.9648], ["Nd", 0.1655, 0.3391, 0.7481], ["O", 0.3213, 0.171, 0.8425], ["Nd", 0.627, 0.9333, 0.928], ["O", 0.8712, 0.0349, 0.9112], ["O", 0.0031, 0.1131, 0.7706], ["Nd", 0.3311, 0.9464, 0.6536], ["O", 0.5309, 0.5092, 0.8644], ["O", 0.8447, 0.1675, 0.9633], ["O", 0.9227, 0.0662, 0.7083], ["Al", 0.311, 0.3197, 0.9481], ["O", 0.7677, 0.1557, 0.6678], ["O", 0.4054, 0.7192, 0.8028], ["O", 0.1565, 0.6665, 0.8594], ["Nd", 0.2044, 0.6206, 0.9275], ["Nd", 0.3383, 0.9254, 0.8665], ["Al", 0.495, 0.6586, 0.6346], ["O", 0.9787, 0.8916, 0.6783], ["O", 0.8441, 0.5614, 0.6874], ["Nd", 0.438, 0.1047, 0.9336], ["O", 0.0078, 0.5131, 0.9642], ["O", 0.1769, 0.3165, 0.6133], ["O", 0.6342, 0.6741, 0.9163], ["O", 0.6184, 0.7406, 0.6669], ["Nd", 0.4001, 0.6938, 0.6989], ["O", 0.5731, 0.7392, 0.7371], ["Nd", 0.723, 0.6679, 0.7054], ["O", 0.9932, 0.329, 0.9166], ["Nd", 0.6448, 0.276, 0.7627], ["O", 0.0503, 0.1801, 0.6593], ["O", 0.5266, 0.7944, 0.8585], ["O", 0.177, 0.3471, 0.966], ["Nd", 0.1096, 0.1619, 0.8165], ["Al", 0.486, 0.5256, 0.8997], ["Nd", 0.126, 0.4452, 0.6494], ["O", 0.6624, 0.8115, 0.9668], ["O", 0.8602, 0.0215, 0.841], ["Al", 0.8852, 0.2038, 0.6975], ["O", 0.9866, 0.6569, 0.906], ["Al", 0.987, 0.1792, 0.939], ["O", 0.8569, 0.7849, 0.7486], ["Nd", 0.6254, 0.944, 0.8194], ["O", 0.3259, 0.1753, 0.6136], ["O", 0.8396, 0.4168, 0.8691], ["Nd", 0.2348, 0.2316, 0.8832], ["Nd", 0.5911, 0.3321, 0.8451], ["O", 0.5198, 0.0212, 0.6166], ["O", 0.1532, 0.1864, 0.9274], ["O", 0.812, 0.6615, 0.9635], ["Nd", 0.8145, 0.961, 0.6481], ["O", 0.8934, 0.6808, 0.846], ["O", 0.3624, 0.5295, 0.6601], ["Nd", 0.8723, 0.6625, 0.7941], ["O", 0.639, 0.4267, 0.8004], ["O", 0.8218, 0.6749, 0.6139], ["Al", 0.6766, 0.1788, 0.6351], ["O", 0.2471, 0.1214, 0.6625], ["O", 0.0125, 0.0088, 0.6141], ["Al", 0.0909, 0.0855, 0.6859], ["O", 0.19, 0.8186, 0.7292], ["O", 0.4337, 0.3576, 0.9174], ["O", 0.5125, 0.4347, 0.6968], ["O", 0.4864, 0.935, 0.6915], ["O", 0.6566, 0.1632, 0.9097], ["O", 0.6694, 0.3246, 0.616], ["Nd", 0.8656, 0.2068, 0.875], ["O", 0.6425, 0.8147, 0.6138], ["O", 0.4881, 0.4944, 0.9663], ["O", 0.5146, 0.9966, 0.9658]]}, "structure_after_r2scan": {"lattice_angstrom": [[9.228, 5.328, 0.0], [-9.228, 5.328, 0.0], [0.0, 0.0, 47.235]], "sites_fractional": [["Si", 0.0005, 0.5012, 0.5821], ["Si", 0.1677, 0.8343, 0.5813], ["Si", 0.0005, 0.9983, 0.5791], ["Si", 0.1689, 0.3309, 0.5794], ["Si", 0.3347, 0.6666, 0.5814], ["Si", 0.3337, 0.1681, 0.5792], ["Si", 0.5023, 0.5027, 0.5797], ["Si", 0.6619, 0.8293, 0.5795], ["Si", 0.5024, 0.0018, 0.5813], ["Si", 0.6687, 0.3331, 0.5813], ["Si", 0.8305, 0.6674, 0.5806], ["Si", 0.8312, 0.1649, 0.5806], ["C", 0.1677, 0.6668, 0.5683], ["C", 0.3351, 0.0007, 0.5678], ["C", 0.1665, 0.165, 0.5657], ["C", 0.3338, 0.5, 0.567], ["C", 0.4983, 0.8344, 0.5672], ["C", 0.5026, 0.3349, 0.5676], ["C", 0.6662, 0.6669, 0.566], ["C", 0.8319, 0.9981, 0.5676], ["C", 0.6669, 0.1671, 0.567], ["C", 0.8337, 0.5002, 0.5681], ["C", 0.0006, 0.8322, 0.5672], ["C", 0.0004, 0.3331, 0.5683], ["Si", 0.1668, 0.6666, 0.5276], ["Si", 0.3337, 0.9997, 0.5273], ["Si", 0.1665, 0.1662, 0.5263], ["Si", 0.3334, 0.5002, 0.527], ["Si", 0.4992, 0.8335, 0.5271], ["Si", 0.5009, 0.3339, 0.5271], ["Si", 0.6666, 0.6666, 0.5266], ["Si", 0.8328, 0.9994, 0.5271], ["Si", 0.6665, 0.1667, 0.5271], ["Si", 0.8334, 0.4999, 0.5275], ["Si", 0.0002, 0.8328, 0.5271], ["Si", 0.9998, 0.3335, 0.5275], ["C", 0.1667, 0.5, 0.5136], ["C", 0.3333, 0.8333, 0.5136], ["C", 0.1667, 1.0, 0.5136], ["C", 0.3333, 0.3333, 0.5136], ["C", 0.5, 0.6667, 0.5136], ["C", 0.5, 0.1667, 0.5136], ["C", 0.6667, 0.5, 0.5136], ["C", 0.8333, 0.8333, 0.5136], ["C", 0.6667, 1.0, 0.5136], ["C", 0.8333, 0.3333, 0.5136], ["C", 0.0, 0.6667, 0.5136], ["C", 0.0, 0.1667, 0.5136], ["Si", 0.1667, 0.5, 0.4736], ["Si", 0.3333, 0.8333, 0.4736], ["Si", 0.1667, 1.0, 0.4736], ["Si", 0.3333, 0.3333, 0.4736], ["Si", 0.5, 0.6667, 0.4736], ["Si", 0.5, 0.1667, 0.4736], ["Si", 0.6667, 0.5, 0.4736], ["Si", 0.8333, 0.8333, 0.4736], ["Si", 0.6667, 1.0, 0.4736], ["Si", 0.8333, 0.3333, 0.4736], ["Si", 0.0, 0.6667, 0.4736], ["Si", 0.0, 0.1667, 0.4736], ["C", 0.1667, 0.6667, 0.4602], ["C", 0.3333, 0.0, 0.4602], ["C", 0.1667, 0.1667, 0.4602], ["C", 0.3333, 0.5, 0.4602], ["C", 0.5, 0.8333, 0.4602], ["C", 0.5, 0.3333, 0.4602], ["C", 0.6667, 0.6667, 0.4602], ["C", 0.8333, 0.0, 0.4602], ["C", 0.6667, 0.1667, 0.4602], ["C", 0.8333, 0.5, 0.4602], ["C", 0.0, 0.8333, 0.4602], ["C", 0.0, 0.3333, 0.4602], ["Si", 0.1667, 0.6667, 0.4202], ["Si", 0.3333, 0.0, 0.4202], ["Si", 0.1667, 0.1667, 0.4202], ["Si", 0.3333, 0.5, 0.4202], ["Si", 0.5, 0.8333, 0.4202], ["Si", 0.5, 0.3333, 0.4202], ["Si", 0.6667, 0.6667, 0.4202], ["Si", 0.8333, 0.0, 0.4202], ["Si", 0.6667, 0.1667, 0.4202], ["Si", 0.8333, 0.5, 0.4202], ["Si", 0.0, 0.8333, 0.4202], ["Si", 0.0, 0.3333, 0.4202], ["C", 1.0, 0.5, 0.407], ["C", 0.1667, 0.8333, 0.407], ["C", 0.0, 0.0, 0.407], ["C", 0.1667, 0.3333, 0.407], ["C", 0.3333, 0.6667, 0.407], ["C", 0.3333, 0.1667, 0.407], ["C", 0.5, 0.5, 0.407], ["C", 0.6667, 0.8333, 0.407], ["C", 0.5, 1.0, 0.407], ["C", 0.6667, 0.3333, 0.407], ["C", 0.8333, 0.6667, 0.407], ["C", 0.8333, 0.1667, 0.407], ["Si", 1.0, 0.5, 0.3669], ["Si", 0.1667, 0.8333, 0.3669], ["Si", 0.0, 0.0, 0.3669], ["Si", 0.1667, 0.3333, 0.3669], ["Si", 0.3333, 0.6667, 0.3669], ["Si", 0.3333, 0.1667, 0.3669], ["Si", 0.5, 0.5, 0.3669], ["Si", 0.6667, 0.8333, 0.3669], ["Si", 0.5, 1.0, 0.3669], ["Si", 0.6667, 0.3333, 0.3669], ["Si", 0.8333, 0.6667, 0.3669], ["Si", 0.8333, 0.1667, 0.3669], ["C", 0.1667, 0.6667, 0.3536], ["C", 0.3333, 0.0, 0.3536], ["C", 0.1667, 0.1667, 0.3536], ["C", 0.3333, 0.5, 0.3536], ["C", 0.5, 0.8333, 0.3536], ["C", 0.5, 0.3333, 0.3536], ["C", 0.6667, 0.6667, 0.3536], ["C", 0.8333, 0.0, 0.3536], ["C", 0.6667, 0.1667, 0.3536], ["C", 0.8333, 0.5, 0.3536], ["C", 0.0, 0.8333, 0.3536], ["C", 0.0, 0.3333, 0.3536], ["H", 0.1667, 0.6667, 0.3309], ["H", 0.3333, 0.0, 0.3309], ["H", 0.1667, 0.1667, 0.3309], ["H", 0.3333, 0.5, 0.3309], ["H", 0.5, 0.8333, 0.3309], ["H", 0.5, 0.3333, 0.3309], ["H", 0.6667, 0.6667, 0.3309], ["H", 0.8333, 0.0, 0.3309], ["H", 0.6667, 0.1667, 0.3309], ["H", 0.8333, 0.5, 0.3309], ["H", 0.0, 0.8333, 0.3309], ["H", 0.0, 0.3333, 0.3309], ["Si", 0.0018, 0.5024, 0.9981], ["Si", 0.1681, 0.8363, 0.9977], ["Si", 0.9961, 0.0015, 0.9995], ["Si", 0.1664, 0.3357, 0.0006], ["Si", 0.3345, 0.6674, 0.9988], ["Si", 0.3315, 0.1672, 0.0017], ["Si", 0.4946, 0.4956, 0.0018], ["Si", 0.6652, 0.8309, 0.0016], ["Si", 0.5029, 0.9985, 0.0], ["Si", 0.6623, 0.3293, 0.9986], ["Si", 0.8319, 0.6651, 0.999], ["Si", 0.8339, 0.1663, 0.9985], ["C", 0.1674, 0.6691, 0.0118], ["C", 0.3344, 0.0002, 0.0125], ["C", 0.164, 0.1665, 0.0136], ["C", 0.332, 0.5007, 0.0138], ["C", 0.4995, 0.8319, 0.0136], ["C", 0.4993, 0.3323, 0.0139], ["C", 0.6653, 0.6633, 0.0135], ["C", 0.8308, 0.9997, 0.0134], ["C", 0.6681, 0.1668, 0.0126], ["C", 0.8321, 0.4986, 0.0115], ["C", 0.9991, 0.8335, 0.0116], ["C", 0.9991, 0.3344, 0.0124], ["Si", 0.1668, 0.6672, 0.0524], ["Si", 0.3333, 0.9995, 0.0529], ["Si", 0.1657, 0.1664, 0.0534], ["Si", 0.3328, 0.5002, 0.0535], ["Si", 0.4996, 0.833, 0.0533], ["Si", 0.5003, 0.3331, 0.0536], ["Si", 0.6665, 0.6657, 0.0535], ["Si", 0.8328, 0.0003, 0.0532], ["Si", 0.6674, 0.1668, 0.0528], ["Si", 0.8331, 0.4996, 0.0524], ["Si", 0.9999, 0.833, 0.0525], ["Si", 0.9995, 0.3335, 0.0527], ["C", 0.1667, 0.5, 0.0665], ["C", 0.3333, 0.8333, 0.0665], ["C", 0.1667, 1.0, 0.0665], ["C", 0.3333, 0.3333, 0.0665], ["C", 0.5, 0.6667, 0.0665], ["C", 0.5, 0.1667, 0.0665], ["C", 0.6667, 0.5, 0.0665], ["C", 0.8333, 0.8333, 0.0665], ["C", 0.6667, 1.0, 0.0665], ["C", 0.8333, 0.3333, 0.0665], ["C", 0.0, 0.6667, 0.0665], ["C", 0.0, 0.1667, 0.0665], ["Si", 0.1667, 0.5, 0.1066], ["Si", 0.3333, 0.8333, 0.1066], ["Si", 0.1667, 1.0, 0.1066], ["Si", 0.3333, 0.3333, 0.1066], ["Si", 0.5, 0.6667, 0.1066], ["Si", 0.5, 0.1667, 0.1066], ["Si", 0.6667, 0.5, 0.1066], ["Si", 0.8333, 0.8333, 0.1066], ["Si", 0.6667, 1.0, 0.1066], ["Si", 0.8333, 0.3333, 0.1066], ["Si", 0.0, 0.6667, 0.1066], ["Si", 0.0, 0.1667, 0.1066], ["C", 0.1667, 0.6667, 0.12], ["C", 0.3333, 0.0, 0.12], ["C", 0.1667, 0.1667, 0.12], ["C", 0.3333, 0.5, 0.12], ["C", 0.5, 0.8333, 0.12], ["C", 0.5, 0.3333, 0.12], ["C", 0.6667, 0.6667, 0.12], ["C", 0.8333, 0.0, 0.12], ["C", 0.6667, 0.1667, 0.12], ["C", 0.8333, 0.5, 0.12], ["C", 0.0, 0.8333, 0.12], ["C", 0.0, 0.3333, 0.12], ["Si", 0.1667, 0.6667, 0.1599], ["Si", 0.3333, 0.0, 0.1599], ["Si", 0.1667, 0.1667, 0.1599], ["Si", 0.3333, 0.5, 0.1599], ["Si", 0.5, 0.8333, 0.1599], ["Si", 0.5, 0.3333, 0.1599], ["Si", 0.6667, 0.6667, 0.1599], ["Si", 0.8333, 0.0, 0.1599], ["Si", 0.6667, 0.1667, 0.1599], ["Si", 0.8333, 0.5, 0.1599], ["Si", 0.0, 0.8333, 0.1599], ["Si", 0.0, 0.3333, 0.1599], ["C", 1.0, 0.5, 0.1731], ["C", 0.1667, 0.8333, 0.1731], ["C", 0.0, 0.0, 0.1731], ["C", 0.1667, 0.3333, 0.1731], ["C", 0.3333, 0.6667, 0.1731], ["C", 0.3333, 0.1667, 0.1731], ["C", 0.5, 0.5, 0.1731], ["C", 0.6667, 0.8333, 0.1731], ["C", 0.5, 1.0, 0.1731], ["C", 0.6667, 0.3333, 0.1731], ["C", 0.8333, 0.6667, 0.1731], ["C", 0.8333, 0.1667, 0.1731], ["Si", 1.0, 0.5, 0.2132], ["Si", 0.1667, 0.8333, 0.2132], ["Si", 0.0, 0.0, 0.2132], ["Si", 0.1667, 0.3333, 0.2132], ["Si", 0.3333, 0.6667, 0.2132], ["Si", 0.3333, 0.1667, 0.2132], ["Si", 0.5, 0.5, 0.2132], ["Si", 0.6667, 0.8333, 0.2132], ["Si", 0.5, 1.0, 0.2132], ["Si", 0.6667, 0.3333, 0.2132], ["Si", 0.8333, 0.6667, 0.2132], ["Si", 0.8333, 0.1667, 0.2132], ["C", 0.1667, 0.6667, 0.2266], ["C", 0.3333, 0.0, 0.2266], ["C", 0.1667, 0.1667, 0.2266], ["C", 0.3333, 0.5, 0.2266], ["C", 0.5, 0.8333, 0.2266], ["C", 0.5, 0.3333, 0.2266], ["C", 0.6667, 0.6667, 0.2266], ["C", 0.8333, 0.0, 0.2266], ["C", 0.6667, 0.1667, 0.2266], ["C", 0.8333, 0.5, 0.2266], ["C", 0.0, 0.8333, 0.2266], ["C", 0.0, 0.3333, 0.2266], ["H", 0.1667, 0.6667, 0.2492], ["H", 0.3333, 0.0, 0.2492], ["H", 0.1667, 0.1667, 0.2492], ["H", 0.3333, 0.5, 0.2492], ["H", 0.5, 0.8333, 0.2492], ["H", 0.5, 0.3333, 0.2492], ["H", 0.6667, 0.6667, 0.2492], ["H", 0.8333, 0.0, 0.2492], ["H", 0.6667, 0.1667, 0.2492], ["H", 0.8333, 0.5, 0.2492], ["H", 0.0, 0.8333, 0.2492], ["H", 0.0, 0.3333, 0.2492], ["O", 0.6006, 0.0139, 0.774], ["O", 0.0973, 0.2898, 0.8541], ["O", 0.8121, 0.1542, 0.6154], ["Nd", 0.8236, 0.392, 0.9299], ["O", 0.2137, 0.1619, 0.7159], ["O", 0.2611, 0.5878, 0.7421], ["O", 0.3325, 0.1809, 0.9669], ["Nd", 0.9766, 0.6803, 0.6468], ["O", 0.5341, 0.0679, 0.846], ["O", 0.2376, 0.0096, 0.8987], ["O", 0.3163, 0.5037, 0.8952], ["O", 0.1819, 0.6714, 0.6719], ["Nd", 0.764, 0.9622, 0.7482], ["O", 0.2358, 0.3906, 0.7958], ["O", 0.1712, 0.8512, 0.9627], ["O", 0.1212, 0.8313, 0.7845], ["O", 0.1715, 0.8387, 0.6162], ["O", 0.3478, 0.6622, 0.6162], ["O", 0.5095, 0.5149, 0.6147], ["Nd", 0.3147, 0.8106, 0.7663], ["O", 0.9863, 0.0102, 0.9651], ["Nd", 0.7227, 0.7391, 0.8535], ["Nd", 0.0342, 0.8831, 0.931], ["O", 0.0032, 0.5055, 0.617], ["O", 0.7451, 0.1605, 0.7215], ["Nd", 0.4719, 0.5815, 0.7763], ["Al", 0.5916, 0.1162, 0.6972], ["O", 0.3851, 0.8501, 0.9105], ["O", 0.6815, 0.7016, 0.8048], ["Al", 0.9587, 0.5842, 0.869], ["Al", 0.4119, 0.2824, 0.7189], ["O", 0.038, 0.3664, 0.7015], ["Nd", 0.2851, 0.5509, 0.8443], ["O", 0.8774, 0.4769, 0.7573], ["Al", 0.6467, 0.6487, 0.9526], ["O", 0.5515, 0.1757, 0.6637], ["Nd", 0.4893, 0.3479, 0.6491], ["O", 0.3982, 0.3705, 0.7493], ["Al", 0.1597, 0.1535, 0.6317], ["O", 0.5054, 0.1838, 0.7231], ["O", 0.3417, 0.6669, 0.9645], ["Nd", 0.0271, 0.5729, 0.7174], ["Nd", 0.083, 0.9356, 0.7458], ["O", 0.6479, 0.317, 0.964], ["Nd", 0.1596, 0.3242, 0.7464], ["O", 0.3067, 0.1749, 0.8401], ["Nd", 0.6218, 0.9268, 0.9294], ["O", 0.8623, 0.029, 0.9123], ["O", 0.0044, 0.1006, 0.7697], ["Nd", 0.3337, 0.9452, 0.6533], ["O", 0.5372, 0.4874, 0.8654], ["O", 0.843, 0.1639, 0.9635], ["O", 0.9254, 0.0587, 0.7087], ["Al", 0.3072, 0.309, 0.9476], ["O", 0.7614, 0.1403, 0.6677], ["O", 0.3879, 0.714, 0.8018], ["O", 0.146, 0.6446, 0.8592], ["Nd", 0.1983, 0.5986, 0.9274], ["Nd", 0.3175, 0.8957, 0.8694], ["Al", 0.4971, 0.6552, 0.6348], ["O", 0.967, 0.8814, 0.6763], ["O", 0.8539, 0.562, 0.6872], ["Nd", 0.4388, 0.1004, 0.9336], ["O", 0.0064, 0.5084, 0.9635], ["O", 0.1751, 0.3145, 0.6141], ["O", 0.6285, 0.6703, 0.9161], ["O", 0.6195, 0.7421, 0.6671], ["Nd", 0.4026, 0.6926, 0.6981], ["O", 0.5762, 0.7373, 0.735], ["Nd", 0.7253, 0.6642, 0.7029], ["O", 0.9934, 0.3244, 0.9172], ["Nd", 0.6679, 0.2604, 0.7615], ["O", 0.0496, 0.1769, 0.6603], ["O", 0.5086, 0.7541, 0.8556], ["O", 0.1759, 0.3397, 0.9656], ["Nd", 0.1107, 0.1664, 0.8162], ["Al", 0.4871, 0.518, 0.8993], ["Nd", 0.1327, 0.4439, 0.6497], ["O", 0.6604, 0.8091, 0.9668], ["O", 0.826, 0.9976, 0.8411], ["Al", 0.887, 0.1935, 0.6963], ["O", 0.9826, 0.642, 0.9056], ["Al", 0.9834, 0.1691, 0.9395], ["O", 0.8505, 0.7664, 0.7466], ["Nd", 0.6005, 0.9301, 0.8214], ["O", 0.3242, 0.1743, 0.614], ["O", 0.826, 0.3942, 0.8699], ["Nd", 0.2412, 0.2328, 0.8833], ["Nd", 0.5817, 0.3089, 0.8444], ["O", 0.5148, 0.0161, 0.617], ["O", 0.1482, 0.1752, 0.9267], ["O", 0.8139, 0.6646, 0.9633], ["Nd", 0.8159, 0.957, 0.6471], ["O", 0.8874, 0.6587, 0.8437], ["O", 0.3656, 0.5258, 0.6609], ["Nd", 0.862, 0.6345, 0.7922], ["O", 0.662, 0.3867, 0.8007], ["O", 0.8237, 0.6725, 0.6148], ["Al", 0.6731, 0.1713, 0.6352], ["O", 0.243, 0.1104, 0.6623], ["O", 0.009, 0.0077, 0.6142], ["Al", 0.0877, 0.0739, 0.686], ["O", 0.1849, 0.8121, 0.7276], ["O", 0.4315, 0.3487, 0.9176], ["O", 0.5198, 0.4242, 0.6955], ["O", 0.4764, 0.9292, 0.6916], ["O", 0.6552, 0.1536, 0.911], ["O", 0.6648, 0.3191, 0.6167], ["Nd", 0.8627, 0.1906, 0.877], ["O", 0.6431, 0.8127, 0.6141], ["O", 0.4892, 0.4922, 0.9661], ["O", 0.5109, 0.9928, 0.9656]]}, "definitions": "The barrier for holes is the channel's valence edge less the insulator's, and that for electrons is the insulator's conduction edge less the channel's. By our own rule, the glass's valence edge passes over one filled level for every 20 anions, which in oxides usually puts it 0.2 to 0.7 eV under the highest, and with nitrogen can put it further. Its conduction edge passes over up to as many empty levels that are spread over fewer than ten atoms.", "run_times": ["r²SCAN and HSE06 on the channel's crystal in our DFT code (8 atoms): 8 s on 16 vCPUs (Intel Xeon).", "melt, quench and vibrations of the glass with PET-MAD, 6 runs (100 atoms): 1,075 to 3,062 s each on 4 vCPUs (AMD EPYC, Intel Xeon).", "r²SCAN relaxation of the glass in our DFT code, 6 runs (100 atoms): 158 to 390 s each on 16 vCPUs (AMD EPYC, Intel Xeon).", "levels of the glass in our DFT code, once with HSE06 and twice with dielectric-dependent PBE0, 6 runs (100 atoms): 225 to 413 s each on 16 vCPUs (AMD EPYC, Intel Xeon).", "melt and quench of the insulator on the channel with PET-MAD, 10 runs (280 atoms): 734 to 1,767 s each on 16 vCPUs (AMD EPYC, Intel Xeon).", "r²SCAN relaxation of the stack in our DFT code, 10 runs (376 atoms): 254 to 969 s each on 16 vCPUs (AMD EPYC, Intel Xeon)."]}